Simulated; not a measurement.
{"formula": "Ca5SnS6", "space_group": "C2/m", "property": "dielectric response", "method": {"name": "r²SCAN perturbation theory, at 0 K", "program": "dft", "known_error": "In our tests against measurements, in r²SCAN, electronic permittivities of main-group and closed-shell compounds were typically 4% too high (65 crystals), and static ones under 20 were 4% off (85, mostly measured at room temperature)."}, "notes": ["The indices and the reflectance, at normal incidence, hold well below the gap and above the vibrations, and the polarisability is by Clausius and Mossotti's relation. A single permittivity is a mean over directions, and the single index and the reflectance follow from the mean electronic permittivity. The principal indices are listed lowest first, and the birefringence is their spread.", "Tensors have x along a and y in the plane of a and b, and a Born tensor is that of the atom at its site's listed position, with a row for each direction of the field. An element's sites are numbered in the structure's order.", "The listed frequencies are harmonic, at Γ and transverse, with each degenerate set given once. Stability away from Γ wasn't calculated.", "The values leave out spin–orbit coupling.", "The remaining notes are on the crystal's structure and ground state.", "The gap in r²SCAN is typically 20 to 30% too narrow, by our tests."], "caution": "Some of these results are doubtful; see the notes after them.", "values": {"static_permittivity": 18.2, "electronic_permittivity": 5.5, "ionic_permittivity": 12.7, "refractive_index": 2.35, "principal_refractive_indices": [2.341, 2.346, 2.349], "birefringence": 0.008, "reflectance_below_the_gap": 0.162, "electronic_polarisability_Å3_per_formula_unit": 40.4, "static_permittivity_tensor": [[18.6, 0, 1.0], [0, 17.6, 0], [1.0, 0, 18.5]], "electronic_permittivity_tensor": [[5.52, 0, 0], [0, 5.5, 0], [0, 0, 5.48]], "born_charges_e": [{"site": "Ca1", "mean": 2.44, "tensor": [[2.62, 0, -0.05], [0, 2.03, 0], [-0.06, 0, 2.66]]}, {"site": "Ca2", "mean": 2.44, "tensor": [[2.17, 0, 0.03], [0, 2.47, 0], [0.04, 0, 2.66]]}, {"site": "Ca3", "mean": 2.25, "tensor": [[2.41, 0, -0.01], [0, 2.4, 0], [0, 0, 1.93]]}, {"site": "Sn", "mean": 3.69, "tensor": [[3.73, 0, 0], [0, 3.76, 0], [0.02, 0, 3.57]]}, {"site": "S1", "mean": -2.58, "tensor": [[-2.93, 0, 0.49], [0, -2.25, 0], [0.47, 0, -2.57]]}, {"site": "S2", "mean": -2.58, "tensor": [[-2.42, 0.36, -0.24], [0.25, -2.76, 0.41], [-0.24, 0.42, -2.57]]}], "infrared_active_frequencies_cm-1": [80, 87, 88, 144, 151, 151, 161, 186, 188, 197, 214, 215, 218, 222, 225, 232, 245, 258], "permittivity_that_each_adds": [2.08, 1.52, 1.48, 0.26, 0.03, 0.16, 0.6, 0.62, 0.37, 0.02, 0.71, 1.25, 1.23, 0.98, 0.88, 0.51, 0.0, 0.03], "other_optical_frequencies_cm-1": [153, 155, 160, 160, 194, 194, 205, 211, 214, 218, 235, 239, 243, 246, 261], "highest_polar_longitudinal_frequency_cm-1": 333}, "structure": {"cell": {"a": 7.02, "b": 12.158, "c": 7.015, "beta": 109.49}, "sites": [["Ca", "2a", 0, 0, 0], ["Ca", "4g", 0, 0.3351, 0], ["Ca", "4h", 0, 0.1672, 0.5], ["Sn", "2d", 0, 0.5, 0.5], ["S", "4i", 0.2454, 0, 0.7534], ["S", "8j", 0.2462, 0.1694, 0.247]], "relaxed_in": "r²SCAN", "starting_structure": "a calculated one from the Alexandria database"}, "ground_state": {"method": "r²SCAN", "program": "dft", "energy_above_hull_meV_per_atom": 33, "magnetic_order": "none"}, "notes_on_the_results": {"notes": ["The k-mesh may be coarse for the vibrations. It wasn't refined further, since a small error in their forces would change the static permittivity by under 4%.", "Of the 12.7 that the ions add to the mean permittivity, 2.08 comes from the vibration at 80 cm⁻¹ (kinetic energy 67% Sn, 19% Ca and 15% S), 1.52 from that at 87 cm⁻¹ (69% Sn, 17% Ca and 14% S) and 1.48 from that at 88 cm⁻¹ (71% Sn, 17% Ca and 13% S). The polar vibrations' mean frequency, weighted by what each adds and taken over inverse squares, is 119 cm⁻¹.", "The lowest optical vibration's kinetic energy is 67% Sn, 19% Ca and 15% S, and the highest one's 99% S.", "The structure's symmetry forbids piezoelectricity."]}, "run_times": {"this_property": ["r²SCAN DFPT Γ-point phonons, permittivity and Born charges with their ground state (12 atoms, 4×4×4 k-mesh, further k-points of its own for the field's response): 26 s on 16 vCPUs (AMD EPYC)."]}}